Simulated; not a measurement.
{"formula": "LiWPt6", "space_group": "P4/mmm", "property": "electric field gradients and quadrupole couplings", "method": {"name": "r²SCAN", "program": "dft", "known_error": "These runs use's own PAW data, which differ from the ground state's."}, "notes": ["The gradients are for atoms at rest. Vzz is the tensor's principal value of largest size. A coupling is the size of eQVzz/h, for the isotope's tabulated quadrupole moment Q (Stone, IAEA, INDC(NDS)-0833, 2021). A site's number counts its element's sites in the structure's order.", "Spin–orbit coupling is left out, which can move the gradients at and beside W and Pt. In our tests it moved some heavy elements' by next to nothing, and Bi's in Bi₂Se₃ by over half."], "caution": "Some of these results are doubtful; see the notes after them.", "values": {"sites": {"Li": {"Vzz_1e21_V_per_m2": 0.05, "asymmetry": 0.0, "isotope": "7Li", "quadrupole_coupling_size_MHz": 0.049, "highest_NQR_line_MHz": 0.025}, "W": {"Vzz_1e21_V_per_m2": 1.88, "asymmetry": 0.0}, "Pt1": {"Vzz_1e21_V_per_m2": -1.1, "asymmetry": 0.0, "Vzz_axis": "along c"}, "Pt2": {"Vzz_1e21_V_per_m2": -3.38, "asymmetry": 0.0, "Vzz_axis": "along c"}, "Pt3": {"Vzz_1e21_V_per_m2": -7.58, "asymmetry": 0.15, "Vzz_axis": "at right angles to c"}}}, "structure": {"cell": {"a": 3.921, "c": 7.692}, "sites": [["Li", "1a", 0, 0, 0], ["W", "1b", 0, 0, 0.5], ["Pt", "1c", 0.5, 0.5, 0], ["Pt", "1d", 0.5, 0.5, 0.5], ["Pt", "4i", 0, 0.5, 0.2521]], "relaxed_in": "r²SCAN", "starting_structure": "a calculated one from the Alexandria database"}, "ground_state": {"method": "r²SCAN", "program": "dft", "energy_above_hull_meV_per_atom": 0, "magnetic_order": "none"}, "notes_on_the_results": {"notes": ["At Pt1, a coarser mesh of k-points changes the gradient by 15%.", "At Pt2, a coarser mesh of k-points changes the gradient by 6%.", "By Löwdin's projections in the DFT code, Pt1's d orbitals hold 9.03 electrons, and dxy + dx²−y² − (dxz + dyz)/2 − dz² is +0.17, with z along the axis of Vzz; Pt2's d orbitals hold 8.90 electrons, and dxy + dx²−y² − (dxz + dyz)/2 − dz² is −0.08, with z along the axis of Vzz; Pt3's d orbitals hold 8.93 electrons, and dxy + dx²−y² − (dxz + dyz)/2 − dz² is +0.02, with z along the axis of Vzz. These counts move charge from anions to cations, so they compare only between sites with like neighbours, and to about 0.03 electron. A positive imbalance makes Vzz more positive, but uneven p orbitals, which aren't counted, often outweigh it.", "The gradient at Pt1, Pt2 and Pt3 is what is left of large parts that cancel.", "At Li and W, a coarser mesh of k-points may change the gradient by up to a quarter, or by 0.04 × 10²¹ V/m² where it is small.", "We haven't compared a gradient at W, Pt1, Pt2 and Pt3 with measurement, so the known error doesn't cover it."]}, "run_times": {"this_property": ["r²SCAN single point with electric field gradients (8 atoms, 3,388 k-points): 44 s on 4 vCPUs (Intel Xeon).", "r²SCAN single point with electric field gradients on a coarser k-mesh as a check (8 atoms, 1,536 k-points): 15 s on 4 vCPUs (AMD EPYC).", "r²SCAN single point (8 atoms, 810 k-points): 24 s on 4 vCPUs (Intel Xeon).", "Together these used 5.5 vCPU-minutes."]}}